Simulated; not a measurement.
{"formula": "BaRhIn6", "space_group": "P4/mmm", "property": "Bader charges", "method": {"name": "r²SCAN, with Bader's analysis of the density", "program": "our DFT code", "known_error": "In our tests on over 100 crystals, our DFT code's and VASP's mean charges of an element differed by 0.01 e in the median, and by about 0.3 e at most, in perchlorates, where our DFT code's match a calculation with all the electrons."}, "notes": ["Sites are numbered by element in the order of the structure's list, and are given only where an element's atoms differ by 0.05 e or more.", "A Bader charge is not an oxidation state: in a salt it's usually smaller, and in an alloy it also counts how the atoms share the space.", "Our own script averages the atoms' charges, and gives any maximum of the density on a bond between two like atoms of a non-metal or metalloid to those atoms.", "Electrons between the atoms, as in an electride, count as an atom's unless the density has a maximum there."], "values": {"mean_charges_e": {"Ba": 1.21, "Rh": -0.97, "In": -0.04}, "charges_of_unlike_sites_e": {"In1": -0.5, "In2": 0.19}, "mean_basin_volumes_Å3": {"Ba": 29.0, "Rh": 23.0, "In": 26.2}}, "structure": {"cell": {"a": 4.727, "c": 9.367}, "sites": [["Ba", "1a", 0, 0, 0], ["Rh", "1b", 0, 0, 0.5], ["In", "2h", 0.5, 0.5, 0.15], ["In", "4i", 0, 0.5, 0.3422]], "relaxed_in": "r²SCAN", "starting_structure": "a calculated one from the Alexandria database"}, "ground_state": {"method": "r²SCAN", "program": "our DFT code", "energy_above_hull_meV_per_atom": 33, "magnetic_order": "none"}, "run_times": {"this_property": ["Our DFT code, r²SCAN single point with Bader charges (8 atoms, 432 k-points): 20 s on 4 vCPUs (AMD EPYC)."]}}